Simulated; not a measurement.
{"formula": "MgSeO4", "space_group": "Cmcm", "property": "point defect", "of": {"defect": "interstitial H"}, "method": {"name": "r²SCAN supercell at one k-point, searched from several starting structures in PBEsol, corrected for its size, and set against HSE06's band edges", "program": "VASP 6.6.1, with our DFT code for the band edges and the permittivity, and pydefect 0.10.1 for the correction", "known_error": "Hydrogen's levels were 0.07 eV from measured ones on average in eight semiconductors, though in wide gaps it came out deep where a shallow state is also seen; formation energies were 0.5 eV off for Schottky and Frenkel pairs, nearly all in halides, and a like calculation of neutral oxygen vacancies was 0.8 eV off."}, "notes": ["Charges from +1 to −1 were calculated, in a supercell of 96 atoms whose images lie 10.9 Å apart. There, at one mean-value k-point, away from Γ, VASP relaxed twelve defect structures with PBEsol, and then, with r²SCAN, the best at each charge that the defect held. A relaxation stops, often at its first step in the second functional, once it is predicted to gain under 4 meV more in the first or 8 meV in the second, and that gain is counted. One that runs out of steps may have up to 50 meV left. The size correction (after Kumagai and Oba) uses a static permittivity of 5.5 to 9.4 by axis.", "Only its likeliest places were calculated, so a lower one may have been missed. Only the nearest neighbours are listed, so longer bonds may be left out. HSE06 often makes so wide a gap too narrow, by a few tenths of an eV or, in the widest, by over 2 eV, so levels may lie further from one edge or both than is given, and one just inside the true gap may be missed. The edges' error also passes into the formation energies of charged states, and of those with a shallow or localised carrier.", "The remaining notes are on the crystal's structure and ground state.", "The gap in r²SCAN is typically 20 to 30% too narrow, by our tests."], "structure": {"cell": {"a": 5.441, "b": 8.197, "c": 6.504}, "sites": [["Mg", "4a", 0, 0, 0], ["Se", "4c", 0, 0.3517, 0.25], ["O", "8f", 0, 0.2444, 0.0406], ["O", "8g", 0.2472, 0.4717, 0.25]], "relaxed_in": "r²SCAN", "starting_structure": "a calculated one from the Materials Project"}, "values": {"host_band_gap_eV": 5.34, "stable_charges": [1, 0, -1], "transition_levels": [{"charges": "+1/0", "above_valence_band_eV": 3.6, "below_conduction_band_eV": 1.74}, {"charges": "0/-1", "above_valence_band_eV": 3.89, "below_conduction_band_eV": 1.45}], "formation_energy_with_fermi_level_at_valence_band_top_eV": {"+1": -1.44, "0": 2.15, "-1": 6.05}, "formation_energy_with_fermi_level_in_mid_gap_eV": 1.23, "growth_for_these_energies": {"chemical_potentials_from_elements_at_0_K_eV": {"H": -1.48}, "in_equilibrium_with": ["solid MgSeO₃ (structure by analogy)", "solid MgSeO₄·H₂O from the Materials Project"]}, "unpaired_electrons": {"+1": 0, "0": 1, "-1": 0}, "capture_of_a_carrier": {"charge_before": 0, "captures": "hole", "zero_phonon_line_eV": 3.6, "relaxation_energy_eV": 2.13, "mean_phonon_energy_meV": 62, "huang_rhys_factor": 34.5, "classical_barrier_to_nonradiative_capture_eV": 0.26, "emission_peak_if_radiative_eV": 1.47, "emission_width_at_300_K_eV": 0.93}}, "ground_state": {"method": "r²SCAN", "program": "our DFT code", "energy_above_hull_meV_per_atom": 0, "magnetic_order": "none"}, "notes_on_the_results": {"notes": ["Aligned by the mean electrostatic potential, HSE06's valence-band top lies 0.88 eV below r²SCAN's, and its conduction-band bottom 0.48 eV above r²SCAN's, whose gap is 3.99 eV with the supercell's settings. Unless it is said below, a deep level stays put while those edges move, so its depth changes by that edge's shift.", "At a charge of +1, it has 2 O at 1.18 to 1.25 Å. At a charge of 0, with one unpaired electron and 81% of the atoms' spin on two O and one Se, it has 1 O at 1.01 Å. At a charge of −1, it has 1 O at 0.97 Å, and one O atom has moved 0.7 Å towards it.", "By these energies the crystal can't form from O₂ at 1000 K and 1 bar (−1.10 eV for O), so the growth that needs the least of that gas is taken, whether or not it is the best. From H₂ gas at 1000 K and 1 bar, whatever else that would form, H⁺ costs −2.22 eV with the Fermi level at the valence-band top.", "At a charge of 0 the defect can capture a hole from the valence-band top, which frees 3.60 eV. The atoms then move, by 3.8 amu^½ Å in mass-weighted distance, and give 2.13 eV to phonons, so the emission peaks at 1.47 eV. Of that relaxation, 0.35 eV is the correction for the cell's size, mostly for the ions' polarisation beyond it. The motion and its forces are only those within the cell. By the forces that set off that motion, the phonons' mean energy is 62 meV, and so the Huang–Rhys factor is 35. That makes the band 0.85 eV wide at half its height in the cold, and 0.93 eV at 300 K. The two states' parabolas cross 0.26 eV up, which is the classical barrier to capture without light. Any error in HSE06's gap passes into these energies. Stiff modes rule the phonons' mean energy, so the Huang–Rhys factor is a lower bound. The hole is taken from its band's edge, though by this method it first traps itself in this crystal, by 0.73 eV, which would lower the zero-phonon line by as much. In our tests in GaN, this method's emission peaks were 0.15 to 0.9 eV too low.", "In r²SCAN the lowest state at a charge of −1 came from the proton's own structure, and lies 1.34 eV below the best from the other starting structures.", "Steam and hydrogen's other gaseous compounds are counted only as solids at 0 K, so in a crystal that hydrogen reduces easily the true formation energy is higher. With the Fermi level less than 1.44 eV above the valence-band top its energy is below zero, so it would form until it had pushed the Fermi level back."]}, "run_times": {"this_property": ["Our DFT code, r²SCAN single point (12 atoms, 60 k-points): 7 s on 4 vCPUs (AMD EPYC).", "Our DFT code, HSE06 single point with band energies (12 atoms, 45 k-points, bands at 2 k-points): 25 s on 16 vCPUs (AMD EPYC).", "Our DFT code, r²SCAN single point with band energies (12 atoms, 180 k-points, bands at 4 k-points): 11 s on 4 vCPUs (AMD EPYC).", "Our DFT code, r²SCAN DFPT Γ-point phonons, permittivity and Born charges with their ground state (12 atoms, 60 k-points, further k-points of its own for the field's response): 22 s on 16 vCPUs (AMD EPYC).", "pydefect, finite-size charge corrections, 15 runs: 2 to 4 s each on 4 vCPUs (AMD EPYC), summing to 44 s.", "Its runs, timed or not, include those on the perfect crystal, and any on an element, but not those behind its hull of competing phases."]}}